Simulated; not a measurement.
{"formula": "KClO3", "space_group": "P2_1/m", "property": "relaxed structure and ground state", "method": {"name": "BLYP", "program": "dft", "in_general": "The crystal is relaxed with density functional theory in a plane-wave PAW code, using BLYP, a GGA functional, with spin. DFT starts from a learned potential's guess (PET-MAD or PET-OMat) where that lies near the starting structure, and from the starting structure too where the guess goes far. A few collinear magnetic orders are tried wherever a moment survives, and the relaxation keeps the starting symmetry unless such an order lowers it. All this is at 0 K, for perfectly ordered crystals, without zero-point energy, spin–orbit coupling, a Hubbard U or long-range dispersion forces."}, "structure": {"cell": {"a": 4.748, "b": 5.86, "c": 7.62, "beta": 111.02}, "sites": [["K", "2e", 0.134, 0.25, 0.2981], ["Cl", "2e", 0.4515, 0.25, 0.8144], ["O", "2e", 0.7944, 0.25, 0.8956], ["O", "4f", 0.3541, 0.0408, 0.687]], "relaxed_in": "BLYP", "starting_structure": "a measured one from the Crystallography Open Database", "before_relaxation": {"space_group": "P2_1/m", "cell": {"a": 4.63, "b": 5.568, "c": 6.968, "beta": 108.37}, "sites": [["K", "2e", 0.1469, 0.25, 0.2914], ["Cl", "2e", 0.4465, 0.25, 0.8255], ["O", "2e", 0.7844, 0.25, 0.8835], ["O", "4f", 0.3399, 0.0361, 0.6943]]}}, "values": {"volume_Å3_per_atom": 19.79, "density_g_per_cm3": 2.06, "formation_energy_eV_per_atom": -0.65, "band_gap_eV": 5.33, "least_direct_gap_eV": 5.34, "magnetic_order": "none"}, "measured": ["Measured at an unlisted temperature: a = 4.630 Å, b = 5.568 Å, c = 6.968 Å and β = 108.37° (Acta Crystallographica B 37, 913, 1981; COD 2106873). The relaxed volume is 16.1% larger. In the measured cell, the relaxed fractional coordinates put every atom within 0.10 Å of its measured place."], "notes_on_the_results": {"notes": ["Relaxed KClO₃: space group P2_1/m, 10 atoms in the primitive cell, 19.79 Å³ per atom, 2.06 g/cm³", "Neighbours: K has 9 O at 2.91 to 3.35 Å. Cl has 3 O (1 at 1.52 and 2 at 1.53 Å). O1 has 1 Cl at 1.52 Å and 3 K (1 at 2.91 and 2 at 3.35 Å). O2 has 1 Cl at 1.53 Å and 3 K (1 at 2.91, 1 at 2.94 and 1 at 3.03 Å). The shortest K–Cl distance is 3.67 Å.", "Formation energy: −0.650 eV per atom, from bcc K (space group Im-3m), Cl₂ molecules and O₂ molecules.", "Magnetism: no moments survive from a start with parallel spins.", "Band gap (BLYP): 5.33 eV, indirect, from the zone-boundary point k = (0.5, 0, −0.5) to a point near k = (0.5, 0.37, −0.5). The least direct gap is 5.34 eV, at a point near k = (0.5, 0.32, −0.49). Here k is in the reciprocal axes of the conventional cell."]}, "run_times": {"this_calculation": ["BLYP single point, 2 runs (10 atoms): 6 s (48 k-points, spin-polarised) and 11 s (200 k-points) on 4 vCPUs (AMD EPYC).", "BLYP relaxation, 2 runs (10 atoms): 5 s (54 k-points, 2 steps) and 11 s (48 k-points, 11 steps) on 4 vCPUs (AMD EPYC).", "BLYP single point with band energies, 3 runs (10 atoms, 54 k-points): from 4 s (bands at 30 k-points) to 8 s (bands at 121 k-points) on 4 vCPUs (AMD EPYC), summing to 17 s.", "Together these used 3.3 vCPU-minutes."]}}